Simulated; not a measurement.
{"formula": "C4H4N6S4Zn", "space_group": "P2_12_12_1", "property": "band gap", "method": {"name": "HSE06, without phonons or spin–orbit coupling, but for the values that name the coupling", "program": "dft", "known_error": "In our tests on crystals other than halides to which it gave 4 to 6 eV, HSE06 missed 14 measured band gaps by 0.4 eV on average, nearly always too narrow, and 28 edges of absorption by as much, either way."}, "notes": ["Coordinates of k are in the reciprocal axes of the conventional cell."], "values": {"band_gap_eV": 4.14, "gap_type": "direct", "valence_top_at": "Γ", "conduction_bottom_at": "Γ", "least_direct_gap_eV": 4.14, "band_gap_with_spin_orbit_eV": 4.14}, "structure": {"cell": {"a": 8.119, "b": 11.028, "c": 11.093}, "sites": [["Zn", "4a", 0.115, 0.1231, 0.1412], ["C", "4a", 0.0536, 0.392, 0.1042], ["C", "4a", 0.1535, 0.0865, 0.6042], ["C", "4a", 0.1893, 0.5589, 0.2074], ["C", "4a", 0.2449, 0.8533, 0.9085], ["N", "4a", 0.0398, 0.5326, 0.2477], ["N", "4a", 0.0357, 0.9386, 0.3107], ["N", "4a", 0.0792, 0.0711, 0.7103], ["N", "4a", 0.1638, 0.9443, 0.9533], ["N", "4a", 0.2218, 0.9797, 0.0635], ["N", "4a", 0.2177, 0.3523, 0.7528], ["H", "4a", -0.0089, 0.1321, 0.7332], ["H", "4a", 0.1399, 0.0301, 0.7791], ["H", "4a", 0.0937, 0.3531, 0.7411], ["H", "4a", 0.2401, 0.6923, 0.3268], ["S", "4a", -0.0007, 0.2664, 0.0181], ["S", "4a", 0.0961, 0.198, 0.502], ["S", "4a", 0.2009, 0.7839, 0.7729], ["S", "4a", 0.2447, 0.4674, 0.0868]], "relaxed_in": "r²SCAN+rVV10", "starting_structure": "a measured one from the Crystallography Open Database"}, "ground_state": {"method": "r²SCAN+rVV10", "program": "dft", "energy_above_hull_meV_per_atom": 215, "band_gap_eV": 3.31, "magnetic_order": "none"}, "notes_on_the_results": {"notes": ["The conduction bands are as low at a point near k = (0, 0.29, 0), to within 0.01 eV.", "Spin–orbit coupling doesn't change the gap in r²SCAN on this structure, and so is taken not to change HSE06's."]}, "run_times": {"this_property": ["HSE06 single point with band energies (76 atoms, 8 k-points, bands at 6 k-points): 51 s on 32 vCPUs (AMD EPYC).", "r²SCAN single point, 2 runs (76 atoms): 15 s (12 k-points) and 35 s (54 k-points) on 16 vCPUs (AMD EPYC).", "r²SCAN single point with band energies, 2 runs (76 atoms, 12 k-points): 37 s (bands at 18 k-points) and 75 s (bands at 48 k-points) on 16 vCPUs (AMD EPYC).", "r²SCAN+SOC single point with band energies (76 atoms, 12 k-points, with a search for the band edges over many further k-points): 8.4 min on 16 vCPUs (AMD EPYC).", "Together these used 3.4 vCPU-hours.", "Of these, the runs added for a study of the band edges with spin–orbit coupling (methods run: r²SCAN, r²SCAN+SOC) used 3.0 vCPU-hours.", "A calculation may also rest on runs that weren't added for it."]}}